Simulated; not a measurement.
{"formula": "TiSe2", "space_group": "P-3m1", "property": "the elastic constants, and the bulk, shear and Young's moduli", "method": {"name": "small strains, starting from the crystal as relaxed in revPBE", "program": "our DFT code", "run_in": "revPBE", "as_run": ["Our DFT code strained the relaxed crystal, in revPBE."], "by_quantity": ["elastic constant C₁₁, elastic constant C₁₂, elastic constant C₁₃, elastic constant C₃₃, elastic constant C₄₄, elastic constant C₆₆: revPBE; from a calculation that gave no moduli"], "in_general": "The cell is strained slightly along each independent direction, its atoms are relaxed, and the elastic constants are read from the stresses, in the ground state's own method and magnetic order. The moduli are Hill's means for a dense polycrystal at 0 K. They say how a perfect crystal gives at first, and nothing of when it yields or breaks. Our DFT code, VASP or ABINIT gives the forces and stresses, and our own scripts fit the constants to them. Outside our DFT code they also relax the atoms, and they correct VASP's stress for its cutoff."}, "notes": ["Our DFT code strained the relaxed crystal, in revPBE."], "caution": "Some of these results are doubtful; see the notes after them.", "values": {"bulk_modulus_in_GPa": null, "shear_modulus_in_GPa": null, "Young's_modulus_in_GPa": null}, "structure": {"cell": {"a": 3.574, "c": 9.089}, "sites": [["Ti", "1a", 0, 0, 0], ["Se", "2d", "1/3", "2/3", 0.1703]], "relaxed_in": "revPBE", "starting_structure": "a measured one from the Crystallography Open Database"}, "notes_on_the_results": {"notes": ["Elastic constants in GPa (atoms relaxed under strains of about 2%, x along a and y in the plane of a and b): C₁₁ = 64.9, C₁₂ = 13.4, C₁₃ = 0.1, C₃₃ = 0.3, C₄₄ = 0.0, C₁₄ = 0.0.", "No moduli are given, since the strain ε₃ costs too little to tell whether the crystal is mechanically stable."], "on_the_method": {"caveats": ["Its layers, chains or molecules are all but unbound in this functional, so its volume probably depends on where the relaxation stopped."]}}, "run_times": {"this_calculation": ["Our DFT code, revPBE relaxation in a fixed cell for the elastic constants, 4 runs (3 atoms, 3,528 k-points): from 28 s (5 steps) to 92 s (4 steps) on 16 vCPUs, summing to 3.5 min."]}}